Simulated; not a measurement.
{"formula": "SbI3", "space_group": "R-3", "property": "point defect", "of": {"defect": "interstitial Sb"}, "method": {"name": "r²SCAN+rVV10 supercell at one k-point, searched from several starting structures in PBEsol, corrected for its size, and set against HSE06's band edges", "program": "VASP 6.6.1, with our DFT code for the band edges and the permittivity, and pydefect 0.10.1 for the correction"}, "notes": ["Charges from +3 to −1 were calculated, in a supercell of 48 atoms whose images lie 13.3 Å apart. There, at one mean-value k-point, away from Γ, VASP relaxed 23 defect structures with PBEsol, and then, with r²SCAN+rVV10, the best at each charge that the defect held. A relaxation stops, often at its first step in the second functional, once it is predicted to gain under 4 meV more in the first or 8 meV in the second, and that gain is counted. One that runs out of steps may have up to 50 meV left. The size correction (after Kumagai and Oba) uses a static permittivity of 7 to 22 by axis.", "Each charge's spin was chosen at a k-point that splits degenerate levels, and in PBEsol unless another came close there, so a higher one may be the true one. Only the nearest neighbours are listed, so longer bonds may be left out. HSE06 often makes so wide a gap too narrow, by a few tenths of an eV or, in the widest, by over 2 eV, so levels may lie further from one edge or both than is given, and one just inside the true gap may be missed. The edges' error also passes into the formation energies of charged states, and of those with a shallow or localised carrier.", "The remaining notes are on the crystal's structure and ground state.", "The gap of a halide in r²SCAN+rVV10 is typically 25 to 35% too narrow, by our tests.", "With spin–orbit coupling a gap in r²SCAN+rVV10 is usually too narrow, so it needn't be nearer the real one than the gap without."], "caution": "Some of these results are doubtful; see the notes after them.", "structure": {"cell": {"a": 7.424, "c": 20.703}, "sites": [["Sb", "6c", 0, 0, 0.1683], ["I", "18f", 0.0058, 0.3366, 0.919]], "relaxed_in": "r²SCAN+rVV10", "starting_structure": "a measured one from the Crystallography Open Database"}, "values": {"host_band_gap_eV": 2.61, "stable_charges": [3, -1], "further_charges_may_be_stable": true, "transition_levels": [{"charges": "+3/-1", "above_valence_band_eV": 1.27, "below_conduction_band_eV": 1.34}], "formation_energy_with_fermi_level_at_valence_band_top_eV": {"+3": -2.36, "+2": -0.76, "+1": 0.74, "0": 1.78, "-1": 2.73}, "formation_energy_with_fermi_level_in_mid_gap_eV": 1.42, "growth_for_these_energies": {"chemical_potentials_from_elements_at_0_K_eV": {"Sb": 0.0}, "in_equilibrium_with": ["elemental Sb"]}, "capture_of_a_carrier": {"charge_before": 2, "captures": "hole", "zero_phonon_line_eV": 1.59, "relaxation_energy_eV": 0.79, "mean_phonon_energy_meV": 9, "huang_rhys_factor": 87.1, "classical_barrier_to_nonradiative_capture_eV": 0.21, "emission_peak_if_radiative_eV": 0.81, "emission_width_at_300_K_eV": 0.48}}, "ground_state": {"method": "r²SCAN+rVV10", "program": "our DFT code", "energy_above_hull_meV_per_atom": 0, "magnetic_order": "none"}, "notes_on_the_results": {"notes": ["Aligned by the mean electrostatic potential, HSE06's valence-band top lies 0.23 eV below r²SCAN+rVV10's, and its conduction-band bottom 0.14 eV above r²SCAN+rVV10's, whose gap is 2.25 eV with the supercell's settings. These values leave out spin–orbit coupling, which narrows the ground state's gap by 0.41 eV. Unless it is said below, a deep level stays put while those edges move, so its depth changes by that edge's shift.", "The level (+3/−1) takes more than one electron at once (negative U), and there the charge +2 lies 0.32 eV higher, +1 lies 0.56 eV higher and 0 lies 0.32 eV higher.", "At a charge of +3, it has 6 I at 3.08 Å. At a charge of −1, it has 1 I at 2.68 Å and 2 Sb at 2.90 Å, and one I atom has moved 1.7 Å away from it.", "At a charge of +1 it or the atoms near it can rearrange, but the best such structure that was found misses being stable by 0.56 eV where it comes nearest: it has 4 I at 2.83 to 3.18 Å and 1 Sb at 2.89 Å, and 2 I atoms have moved 1.0 Å away from it.", "By these energies the crystal can't form from I₂ at 1000 K and 1 bar (−1.06 eV for I), so the growth that needs the least of that gas is taken, whether or not it is the best.", "At a charge of +2 the defect can capture a hole from the valence-band top, which frees 1.59 eV. The atoms then move, by 8.0 amu^½ Å in mass-weighted distance, and give 0.79 eV to phonons, so the emission peaks at 0.81 eV. Of that relaxation, 0.18 eV is the correction for the cell's size, mostly for the ions' polarisation beyond it. The motion and its forces are only those within the cell. By the forces that set off that motion, the phonons' mean energy is 9 meV, and so the Huang–Rhys factor is 87. That makes the band 0.20 eV wide at half its height in the cold, and 0.48 eV at 300 K. The two states' parabolas cross 0.21 eV up, which is the classical barrier to capture without light. Any error in HSE06's gap passes into these energies. This capture is at the level (+3/+2), 1.59 eV above the valence-band top and 1.02 eV below the conduction-band bottom. That isn't among the levels above, since the state at a charge of +2 misses being stable by 0.32 eV where it comes nearest. In that state, with one unpaired electron and 60% of the atoms' spin on one Sb, it has 6 I at 3.06 to 3.49 Å. Stiff modes rule the phonons' mean energy, so the Huang–Rhys factor is a lower bound. In our tests in GaN, this method's emission peaks were 0.15 to 0.9 eV too low.", "At a charge of −1 at least one starting structure didn't settle, or rearranged the whole cell, and is left out. The search stops at a charge of +3, though the defect has more electrons to lose. So a level may be missing, and the formation energy too high where the Fermi level is low.", "With the Fermi level less than 0.79 eV above the valence-band top its energy is below zero, so it would form until it had pushed the Fermi level back."], "on_the_method": {"known_error": "This sort of defect wasn't checked systematically, but donors' levels deeper than 0.1 eV were 0.4 eV from measured ones on average, and anion vacancies' 0.6 eV; formation energies were 0.5 eV off for Schottky and Frenkel pairs, nearly all in halides, and a like calculation of neutral oxygen vacancies was 0.8 eV off."}}, "run_times": {"this_property": ["Our DFT code, r²SCAN single point, 2 runs (8 atoms): 9 s (3×3×3 k-mesh) and 13 s (5×5×5 k-mesh) on 4 vCPUs (AMD EPYC).", "Our DFT code, r²SCAN single point with band energies, 3 runs (8 atoms, 3×3×3 k-mesh): from 11 s (bands at 15 k-points) to 17 s (bands at 51 k-points) on 4 vCPUs (AMD EPYC), summing to 43 s.", "Our DFT code, HSE06 single point with band energies (8 atoms, 3×3×3 k-mesh, bands at 6 k-points): 50 s on 16 vCPUs (AMD EPYC).", "Our DFT code, r²SCAN single point with band energies (8 atoms, 4×4×4 k-mesh, bands at 4 k-points): 12 s on 4 vCPUs (AMD EPYC).", "Our DFT code, r²SCAN DFPT Γ-point phonons, permittivity and Born charges with their ground state (8 atoms, 4×4×4 k-mesh, further k-points of its own for the field's response): 23 s on 16 vCPUs (AMD EPYC).", "pydefect, finite-size charge corrections, 27 runs: 2 s each on 4 vCPUs (Intel Xeon), summing to 54 s.", "Its runs, timed or not, include those on the perfect crystal, and any on an element, but not those behind its hull of competing phases."]}}